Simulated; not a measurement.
{"formula": "Y2Cr3O12", "space_group": "Fddd", "property": "electronic permittivity and Born charges", "method": {"name": "HSE06 perturbation theory, with the ions held, on the structure from r²SCAN", "program": "dft", "known_error": "In our tests of HSE06 on 19 crystals without moments, the electronic permittivity was typically 2% from the measured one, and at worst 35% too low."}, "notes": ["The indices and the reflectance, at normal incidence, hold well below the gap and above the vibrations, and the polarisability is by Clausius and Mossotti's relation. A single permittivity is a mean over directions, and the single index and the reflectance follow from the mean electronic permittivity. The principal indices are listed lowest first, and the birefringence is their spread.", "Tensors have x along a and y in the plane of a and b, and a Born tensor is that of the atom at its site's listed position, with a row for each direction of the field. An element's sites are numbered in the structure's order.", "The structure's stability wasn't tested in HSE06.", "The remaining notes are on the crystal's structure and ground state.", "The gap in r²SCAN is typically 20 to 30% too narrow, by our tests."], "caution": "The crystal's structure or ground state is in some doubt; see the notes after the results.", "structure": {"origin_choice": 2, "cell": {"a": 6.214, "b": 10.085, "c": 30.185}, "sites": [["Y", "16g", 0.125, 0.125, 0.2949], ["Cr", "8a", 0.125, 0.125, 0.125], ["Cr", "16g", 0.125, 0.125, 0.4607], ["O", "32h", 0.0246, 0.2808, 0.3434], ["O", "32h", 0.0349, 0.2867, 0.6807], ["O", "32h", 0.0451, 0.2837, 0.0092]], "relaxed_in": "r²SCAN", "starting_structure": "a calculated one from the Materials Project"}, "values": {"electronic_permittivity": 3.54, "refractive_index": 1.88, "principal_refractive_indices": [1.844, 1.852, 1.949], "birefringence": 0.105, "reflectance_below_the_gap": 0.094, "electronic_polarisability_Å3_per_formula_unit": 25.9, "electronic_permittivity_tensor": [[3.8, 0, 0], [0, 3.43, 0], [0, 0, 3.4]], "born_charges_e": [{"site": "Y", "mean": 4.68, "tensor": [[5.36, -0.21, 0], [-0.48, 4.43, 0], [0, 0, 4.25]]}, {"site": "Cr1", "mean": 4.0, "tensor": [[3.17, 0, 0], [0, 4.31, 0], [0, 0, 4.52]]}, {"site": "Cr2", "mean": 3.31, "tensor": [[4.08, -0.13, 0], [-0.67, 3.01, 0], [0, 0, 2.86]]}, {"site": "O1", "mean": -1.88, "tensor": [[-1.37, 1.04, 1.02], [1.14, -2.13, -1.5], [1.14, -1.55, -2.15]]}, {"site": "O2", "mean": -1.25, "tensor": [[-1.95, 0.5, 0.55], [0.5, -0.88, -0.36], [0.69, -0.41, -0.9]]}, {"site": "O3", "mean": -1.87, "tensor": [[-2.19, 0.89, 0.85], [0.93, -1.78, -1.05], [0.74, -0.94, -1.64]]}]}, "ground_state": {"method": "r²SCAN", "program": "dft", "energy_above_hull_meV_per_atom": 13, "magnetic_order": "none"}, "notes_on_the_results": {"notes": ["The remaining notes are on the crystal's structure and ground state.", "The crystal lies 13 meV per atom above another structure of this formula, one built by analogy with a form of Y₂Mo₃O₁₂, in space group Pba2."]}, "run_times": {"this_property": ["HSE06 single point (34 atoms, 9 k-points): 46 s on 16 vCPUs (Intel Xeon).", "HSE06 DFPT permittivity and Born charges with their ground state (34 atoms, 9 k-points, further k-points of its own for the field's response): 1.8 min on 32 vCPUs (Intel Xeon).", "Together these used 70 vCPU-minutes."]}}